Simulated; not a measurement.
{"formula": "CdGeAsP", "space_group": "I2_12_12_1", "property": "relaxed structure and formation energy", "method": {"name": "r²SCAN", "program": "dft", "known_error": "On compounds other than oxides and halides in our tests, it missed measured formation enthalpies by 0.06 eV per atom and volumes by 1.6% on average. Its competing phases and elements may have used any of our builds. Put on one zero, their energies agreed within 0.13 meV per atom in nine of ten, but about one magnetic run in fifty ended in another state."}, "notes": ["A learned potential took the relaxation's first steps, and DFT finished it. No distortion of lower symmetry was looked for, except any that an order of spins or orbitals brings, so the crystal may be unstable against one.", "The hull is built from a list of measured and predicted phases of these elements, in the same method. Most of those were relaxed by a learned potential and then loosely by DFT, which in a few left the potential's cell as it was.", "The formation energy is relative to hcp Cd, diamond Ge, black As (not its usual form) and black P (measured enthalpies usually start from red P or else from white P, which lies higher).", "Our list of phases has no other structure of this formula, so none was compared.", "The relaxed crystal is itself among the listed phases, one from the Materials Project."], "caution": "Some of these results are doubtful; see the notes after them.", "structure": {"cell": {"a": 5.821, "b": 5.907, "c": 11.077}, "sites": [["Cd", "4c", 0, 0.25, 0.1162], ["Ge", "4c", 0, 0.25, 0.622], ["As", "4a", 0.2748, 0, 0.25], ["P", "4b", 0.25, 0.5369, 0]], "relaxed_in": "r²SCAN", "before_relaxation": {"source": "a calculated one from the Materials Project", "space_group": "I2_12_12_1", "cell": {"a": 5.896, "b": 5.946, "c": 11.243}, "sites": [["Cd", "4c", 0, 0.25, 0.1197], ["Ge", "4c", 0, 0.25, 0.6199], ["As", "4a", 0.2769, 0, 0.25], ["P", "4b", 0.25, 0.5329, 0]]}}, "values": {"formation_energy_eV_per_atom": -0.155, "energy_above_hull_meV_per_atom": 6, "cohesive_energy_eV_per_atom": 2.96, "band_gap_eV": 0.67, "gap_is_direct": true, "least_direct_gap_eV": 0.67, "density_g_per_cm3": 5.07, "volume_Å3_per_atom": 23.81, "magnetic_order": "none", "dimensions_of_bonding": 3, "is_polar": false, "nearest_neighbours_Å": {"Ge–P": 2.35, "Ge–As": 2.43, "Cd–P": 2.58}, "neighbours": {"Cd": "2 P at 2.58 Å and 2 As at 2.63 Å [CdP₂As₂ tetrahedron, angles 105 to 120°]", "Ge": "2 P at 2.35 Å and 2 As at 2.43 Å [GeP₂As₂ tetrahedron]", "As": "2 Ge at 2.43 Å and 2 Cd at 2.63 Å", "P": "2 Ge at 2.35 Å and 2 Cd at 2.58 Å"}, "shortest_distances_of_other_pairs_Å": {"Cd–Cd": 3.89, "Cd–Ge": 3.96, "Ge–Ge": 3.97}, "lowest_mixture_of_other_formulas": [{"formula": "CdGeAs2", "space_group": "I-42d", "share_of_atoms": 0.5, "formation_energy_eV_per_atom": -0.151, "structure_is_from": "the Materials Project"}, {"formula": "CdGeP2", "space_group": "I-42d", "share_of_atoms": 0.5, "formation_energy_eV_per_atom": -0.171, "structure_is_from": "the Materials Project"}], "energy_above_that_mixture_meV_per_atom": 6}, "notes_on_the_results": {"notes": ["With a gap as narrow as this crystal's, r²SCAN can put the wrong valley lowest, as it does in Ge.", "Through its 2 As and 2 P, Cd shares corners with 4 Cd (Cd–P/As–Cd 98 to 105°) and 8 Ge. Through its 2 As and 2 P, Ge shares corners with 8 Cd and 4 Ge (Ge–P/As–Ge 115°).", "No moments survive from a start with parallel spins.", "The band gap is direct, at Γ.", "At its size, the gap in r²SCAN is typically 20 to 40% too narrow, by our tests, and can be under half the real one."]}, "run_times": {"relaxation_and_ground_state": ["r²SCAN single point, 3 runs (8 atoms): from 12 s (48 k-points, spin-polarised) to 17 s (256 k-points) on 4 vCPUs (AMD EPYC), summing to 43 s.", "r²SCAN relaxation (8 atoms, 96 k-points, 5 steps): 16 s on 4 vCPUs (AMD EPYC).", "r²SCAN single point with band energies, 2 runs (8 atoms, 128 k-points): 11 s (bands at 4 k-points) and 27 s (bands at 115 k-points) on 4 vCPUs (AMD EPYC).", "Together these used 6.5 vCPU-minutes."]}}